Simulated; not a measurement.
{"material": "amorphous SiO₂/largely crystalline HfO₂ with an oxide layer of 75% Sr and 25% V", "family": "dipole layers between amorphous silica and largely crystalline hafnia", "design": {"dopant": "V", "codopant": "Sr", "share": 75}, "added_cations_1e14_per_cm2": {"Sr": 5.44, "V": 1.81}, "method": "Learned potentials made this structure. NEP89 quenched the two films, and PET-MAD relaxed them, and then, with every mass set to 25 u, melted the middle of the stack at 5000 K, held it at 3200 K for 4.5 ps, cooled it to 1400 K in 9 ps and then to 100 K, and relaxed it. r²SCAN at 500 eV (PAW, Γ point, dipole correction) then relaxed it for up to 12 steps, towards 0.12 eV/Å. Atoms tagged 0 stayed where the potentials put them, and those tagged 2 moved as one body. The undoped stacks' and crystalline oxides' values were calculated beforehand in the DFT code, with the same PAW files. A threshold shift is the vacuum step of a blank, which is the same stack with a layer of HfO₂, less this stack's.", "check_against_measurements": "This method missed its check: for six elements, differences between mean shifts were 0.32 V off, where 0.25 was allowed and predicting no change gives 0.44. That supports a large change's direction, and not its size. The other quantities are unchecked. Measured with Sr alone, in other stacks: the most negative of five caps of unknown dose (Kirsch et al., Applied Physics Letters, 2008), whose shifts were 0.25 to 0.6 V in size (Sivasubramani et al., VLSI Symposium 2007). No measured shift was compared for V.", "limits": "There is no silicon channel, gate metal or fixed charge, and the layer was put at the interface by hand. The potentials have no explicit long-range electrostatics. PET-MAD's energies favour large dipoles more than r²SCAN's do, so it probably exaggerates differences between layers. The slab's free faces can set its gap. The melt's height is fixed by an assumed volume for each oxide, which the added thickness mostly repeats.", "note": "This is one small glass. Its step scatters from glass to glass by 0.6 to 1.2 V, depending on the layer, so only the mean of many is a prediction. A state's shares are as the DFT code divides it among the atoms, and another division would give other shares.", "zero_of_the_shifts": "The blank only adds HfO₂ to HfO₂, which should shift nothing, yet its vacuum step lies 0.26 ± 0.05 V from that of the stack with no layer, for an unknown cause. So the zero of these shifts is unsure by about that much, and those from the blank were mostly more negative than the measured ones.", "threshold_shift_of_all_cells_V": {"mean": -0.966, "standard_error": 0.083, "cells": 128, "mean_from_the_stack_with_no_layer": -0.702}, "r2SCAN": {"vacuum_step_hafnia_less_silica_eV": -1.582, "slab_gap_eV": 2.271, "highest_filled_state_shares": {"O": 0.95, "Si": 0.04, "Hf": 0.0, "Sr": 0.01, "V": 0.0}, "lowest_empty_state_shares": {"O": 0.22, "Si": 0.0, "Hf": 0.02, "Sr": 0.01, "V": 0.75}, "threshold_shift_V": 0.243, "largest_force_left_eV_per_angstrom": 0.046, "dopants": {"Sr": {"effective_coordination_number": 5.45, "oxygen_bond_angstrom": 2.574, "share_of_its_oxygens_on_Si": 0.5, "share_of_its_oxygens_on_Hf": 0.57}, "V": {"effective_coordination_number": 4.23, "oxygen_bond_angstrom": 1.772, "share_of_its_oxygens_on_Si": 0.4, "share_of_its_oxygens_on_Hf": 0.5}}, "Si_O_Si_bridges": 41, "oxygens_on_one_Si": 14, "O_O_bonds": 0}, "structure_from_the_learned_potentials": {"cell_angstrom": [10.5, 10.5, 30.0], "elements": "O Si O O O O Si O O O Si O O O Si O O Si O Si O Si O O O Si O Si Si O Si Si O O O O Si O O O O O Si O O O O O Si Si Si Si O O O O O O O O Si O O Si Si Si O O Si O Si O Hf O O O Hf Hf Hf O O O Hf Hf O O O Hf Hf O O Hf O O O O Hf O O Hf Hf Hf O O O O O O Hf O Hf O O O O O Hf O Hf Hf O Hf O Hf O O O O O O Hf O Hf O O O O O Hf Hf O O O O Sr Sr Sr V Sr Sr V O O Sr O O O O O O O O O", "tags": "1010111101100101101110101000101111011100001000010010101001000001011011002222222111221221121211111221122211222111212121212121212122112212121112111111111111111111111", "positions_angstrom": [[7.023, 4.401, 12.377], [9.276, 6.598, 9.15], [1.154, 10.234, 10.193], [2.996, 5.014, 5.432], [9.16, 0.533, 10.654], [6.785, 9.83, 10.958], [9.982, 6.032, 11.825], [0.243, 10.075, 12.526], [1.563, 6.036, 7.163], [8.858, 6.327, 10.673], [1.022, 8.588, 12.802], [9.256, 2.443, 7.717], [2.486, 1.594, 9.157], [0.914, 8.517, 14.41], [8.118, 1.306, 7.606], [9.336, 9.923, 14.945], [2.659, 4.071, 10.689], [5.619, 5.34, 8.704], [3.246, 0.596, 11.605], [2.678, 0.304, 10.12], [6.957, 7.949, 13.728], [3.418, 9.474, 7.686], [0.701, 10.231, 16.541], [8.483, 7.932, 8.631], [5.783, 2.581, 13.841], [4.455, 5.193, 6.135], [5.246, 6.572, 5.773], [1.819, 4.564, 6.5], [6.215, 2.944, 12.345], [4.248, 5.209, 7.793], [3.278, 10.186, 12.996], [1.112, 3.568, 10.577], [2.279, 6.715, 19.011], [0.271, 4.697, 11.404], [0.328, 7.123, 9.096], [4.105, 5.344, 12.666], [0.155, 0.562, 11.175], [4.976, 3.15, 11.325], [0.644, 3.569, 9.004], [4.739, 2.2, 7.85], [10.146, 8.079, 6.722], [4.772, 8.794, 7.111], [8.022, 4.767, 13.598], [6.522, 4.073, 8.184], [7.016, 1.912, 6.572], [3.622, 9.763, 9.289], [6.17, 6.789, 8.231], [7.173, 1.78, 11.715], [5.922, 2.996, 7.093], [5.887, 7.631, 6.858], [7.525, 0.661, 10.54], [8.675, 8.676, 7.206], [2.595, 8.757, 12.399], [8.685, 10.321, 7.254], [0.716, 2.11, 11.27], [0.257, 4.085, 6.397], [2.465, 3.141, 7.021], [9.16, 5.834, 13.187], [2.119, 8.528, 7.54], [7.323, 1.287, 9.021], [10.026, 3.853, 7.85], [3.101, 0.407, 6.954], [5.366, 3.873, 5.833], [4.118, 4.533, 11.296], [0.922, 7.451, 7.602], [9.412, 2.664, 15.208], [8.186, 1.788, 15.894], [9.201, 5.213, 8.251], [2.226, 5.439, 17.921], [5.054, 5.474, 10.221], [3.167, 1.871, 7.701], [7.318, 8.254, 6.368], [9.733, 2.375, 23.038], [8.378, 9.378, 24.498], [3.127, 5.874, 24.508], [8.377, 5.874, 24.5], [9.745, 5.873, 23.031], [7.076, 4.122, 24.137], [9.745, 9.376, 23.03], [8.446, 5.85, 20.207], [7.206, 1.74, 19.903], [7.224, 9.734, 20.658], [1.831, 7.624, 24.138], [7.082, 7.625, 24.13], [2.065, 2.761, 20.366], [8.319, 0.638, 22.548], [5.928, 2.377, 24.566], [5.639, 0.406, 20.185], [0.581, 7.789, 19.96], [3.069, 4.117, 22.557], [8.864, 7.345, 15.868], [1.823, 0.626, 24.145], [8.888, 0.343, 18.23], [4.407, 9.517, 20.967], [8.468, 3.373, 18.429], [6.066, 4.19, 19.9], [7.68, 7.741, 20.424], [0.675, 2.375, 24.568], [5.598, 4.122, 22.753], [7.336, 1.786, 17.714], [4.624, 3.088, 19.168], [4.493, 5.875, 23.036], [0.349, 4.122, 22.755], [5.937, 5.88, 24.558], [6.124, 0.033, 18.223], [9.444, 2.43, 20.934], [3.082, 7.627, 22.554], [5.597, 0.629, 22.754], [4.481, 2.376, 23.045], [3.738, 1.01, 19.062], [2.387, 0.719, 20.482], [3.856, 5.863, 20.944], [5.938, 9.373, 24.56], [4.759, 9.811, 13.41], [5.608, 7.626, 22.742], [0.081, 7.985, 18.028], [7.076, 0.628, 24.137], [4.067, 8.475, 18.158], [4.492, 9.376, 23.038], [6.025, 8.527, 17.779], [3.119, 2.378, 24.526], [3.815, 7.746, 20.06], [8.32, 4.116, 22.549], [2.145, 4.741, 20.64], [0.686, 5.878, 24.562], [9.622, 8.991, 20.808], [3.127, 9.378, 24.51], [4.712, 2.115, 20.994], [0.349, 0.629, 22.754], [3.068, 0.638, 22.559], [7.93, 3.863, 20.333], [5.847, 7.511, 19.689], [1.824, 4.122, 24.144], [8.37, 2.377, 24.517], [8.001, 8.134, 18.447], [0.36, 7.625, 22.745], [5.606, 2.745, 17.492], [8.333, 7.627, 22.544], [8.988, 0.518, 20.302], [9.209, 9.164, 16.967], [2.074, 8.985, 20.299], [0.685, 9.372, 24.561], [0.529, 0.585, 19.828], [0.877, 4.737, 18.475], [2.307, 8.262, 16.488], [9.253, 5.537, 17.473], [5.423, 8.051, 11.683], [7.232, 7.372, 15.246], [0.413, 2.375, 18.167], [4.771, 4.657, 14.918], [0.476, 10.446, 14.854], [8.758, 3.374, 13.924], [2.296, 0.191, 14.195], [6.904, 0.241, 13.982], [0.617, 5.987, 20.952], [7.177, 9.166, 16.155], [0.072, 1.647, 14.629], [3.322, 4.464, 18.66], [2.58, 5.816, 16.437], [7.214, 5.439, 14.85], [5.841, 7.045, 16.306], [10.112, 3.642, 16.226], [0.416, 7.333, 12.016]]}, "structure_after_r2SCAN": {"cell_angstrom": [10.5, 10.5, 30.0], "elements": "O Si O O O O Si O O O Si O O O Si O O Si O Si O Si O O O Si O Si Si O Si Si O O O O Si O O O O O Si O O O O O Si Si Si Si O O O O O O O O Si O O Si Si Si O O Si O Si O Hf O O O Hf Hf Hf O O O Hf Hf O O O Hf Hf O O Hf O O O O Hf O O Hf Hf Hf O O O O O O Hf O Hf O O O O O Hf O Hf Hf O Hf O Hf O O O O O O Hf O Hf O O O O O Hf Hf O O O O Sr Sr Sr V Sr Sr V O O Sr O O O O O O O O O", "tags": "1010111101100101101110101000101111011100001000010010101001000001011011002222222111221221121211111221122211222111212121212121212122112212121112111111111111111111111", "positions_angstrom": [[7.021, 4.35, 12.287], [9.276, 6.598, 9.15], [1.154, 10.22, 10.146], [2.996, 5.014, 5.432], [9.161, 0.5, 10.644], [6.797, 9.783, 10.921], [9.98, 5.989, 11.795], [0.279, 10.027, 12.473], [1.563, 6.036, 7.163], [8.848, 6.313, 10.662], [1.048, 8.535, 12.713], [9.256, 2.443, 7.717], [2.486, 1.594, 9.157], [0.958, 8.439, 14.317], [8.118, 1.306, 7.606], [9.383, 9.831, 14.812], [2.652, 4.059, 10.669], [5.619, 5.34, 8.704], [3.247, 0.589, 11.588], [2.674, 0.299, 10.107], [6.983, 7.781, 13.537], [3.418, 9.474, 7.686], [0.738, 10.127, 16.435], [8.483, 7.932, 8.631], [5.781, 2.524, 13.774], [4.455, 5.193, 6.135], [5.246, 6.572, 5.773], [1.819, 4.564, 6.5], [6.198, 2.902, 12.283], [4.248, 5.209, 7.793], [3.313, 10.116, 12.925], [1.115, 3.541, 10.567], [2.324, 6.542, 18.78], [0.26, 4.654, 11.386], [0.328, 7.123, 9.096], [4.119, 5.304, 12.646], [0.16, 0.535, 11.141], [4.958, 3.117, 11.265], [0.644, 3.569, 9.004], [4.739, 2.2, 7.85], [10.146, 8.079, 6.722], [4.772, 8.794, 7.111], [8.043, 4.658, 13.505], [6.522, 4.073, 8.184], [7.016, 1.912, 6.572], [3.622, 9.763, 9.289], [6.17, 6.789, 8.231], [7.155, 1.735, 11.668], [5.922, 2.996, 7.093], [5.887, 7.631, 6.858], [7.528, 0.622, 10.513], [8.675, 8.676, 7.206], [2.612, 8.716, 12.29], [8.685, 10.321, 7.254], [0.723, 2.079, 11.25], [0.257, 4.085, 6.397], [2.465, 3.141, 7.021], [9.168, 5.761, 13.151], [2.119, 8.528, 7.54], [7.323, 1.287, 9.021], [10.026, 3.853, 7.85], [3.101, 0.407, 6.954], [5.366, 3.873, 5.833], [4.112, 4.507, 11.274], [0.922, 7.451, 7.602], [9.443, 2.554, 15.024], [8.22, 1.669, 15.691], [9.201, 5.213, 8.251], [2.256, 5.262, 17.706], [5.047, 5.469, 10.213], [3.167, 1.871, 7.701], [7.318, 8.254, 6.368], [9.762, 2.165, 22.806], [8.407, 9.168, 24.267], [3.156, 5.664, 24.277], [8.407, 5.664, 24.268], [9.775, 5.663, 22.8], [7.105, 3.912, 23.906], [9.774, 9.166, 22.798], [8.498, 5.656, 19.991], [7.233, 1.553, 19.686], [7.256, 9.537, 20.427], [1.86, 7.414, 23.907], [7.112, 7.415, 23.898], [2.081, 2.552, 20.156], [8.348, 0.428, 22.316], [5.957, 2.166, 24.335], [5.668, 0.222, 19.962], [0.624, 7.592, 19.74], [3.098, 3.907, 22.326], [8.903, 7.218, 15.669], [1.852, 0.416, 23.914], [8.897, 0.174, 18.012], [4.45, 9.316, 20.742], [8.497, 3.198, 18.216], [6.107, 4.009, 19.669], [7.713, 7.547, 20.199], [0.704, 2.165, 24.336], [5.627, 3.912, 22.522], [7.364, 1.624, 17.505], [4.656, 2.91, 18.944], [4.522, 5.665, 22.804], [0.379, 3.912, 22.523], [5.967, 5.67, 24.326], [6.152, -0.135, 18.006], [9.476, 2.223, 20.704], [3.111, 7.417, 22.322], [5.626, 0.419, 22.522], [4.51, 2.166, 22.813], [3.761, 0.839, 18.836], [2.412, 0.508, 20.246], [3.884, 5.647, 20.71], [5.968, 9.163, 24.328], [4.79, 9.702, 13.31], [5.637, 7.416, 22.51], [0.132, 7.808, 17.811], [7.105, 0.417, 23.905], [4.109, 8.321, 17.972], [4.522, 9.166, 22.806], [6.06, 8.356, 17.577], [3.148, 2.168, 24.295], [3.861, 7.543, 19.844], [8.349, 3.906, 22.318], [2.169, 4.526, 20.414], [0.715, 5.668, 24.33], [9.662, 8.793, 20.578], [3.156, 9.168, 24.278], [4.754, 1.93, 20.771], [0.378, 0.419, 22.523], [3.097, 0.428, 22.327], [7.962, 3.669, 20.114], [5.883, 7.307, 19.475], [1.854, 3.912, 23.913], [8.399, 2.166, 24.286], [8.041, 7.948, 18.233], [0.389, 7.415, 22.513], [5.635, 2.584, 17.276], [8.362, 7.417, 22.313], [9.022, 0.315, 20.072], [9.26, 8.999, 16.773], [2.11, 8.784, 20.095], [0.714, 9.162, 24.329], [0.562, 0.378, 19.579], [0.908, 4.573, 18.268], [2.363, 8.116, 16.321], [9.254, 5.39, 17.279], [5.418, 7.953, 11.575], [7.262, 7.248, 15.066], [0.458, 2.2, 17.929], [4.769, 4.56, 14.883], [0.527, 10.359, 14.752], [8.794, 3.248, 13.727], [2.355, 0.105, 14.148], [6.941, 0.135, 13.82], [0.667, 5.789, 20.741], [7.213, 9.01, 15.951], [0.139, 1.556, 14.496], [3.343, 4.27, 18.432], [2.632, 5.656, 16.232], [7.266, 5.28, 14.798], [5.83, 6.924, 16.092], [10.122, 3.551, 16.035], [0.43, 7.279, 11.952]]}, "run_times": ["melt and quench of 2 cells with the learned potential PET-MAD, 64 runs (163 atoms): 2,560 to 5,248 s each on 4 vCPUs (AMD EPYC, Intel Xeon).", "r²SCAN relaxation, 128 runs (163 atoms): 107 to 1,574 s each on 16 vCPUs (AMD EPYC, Intel Xeon).", "HSE06 single point, 4 runs (163 atoms): 439 to 1,027 s each on 16 vCPUs (AMD EPYC, Intel Xeon)."]}